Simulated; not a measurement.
{"series": "A molecule breaks one of a surface atom's bonds (the proton's relay: none; the surface: α-cristobalite SiO₂(101) with 4.9 single silanols per nm²; the site: 1; the bond: to Br; the atom's end groups: Br; the atom's bonds to the solid: 3)", "what_changes": "the etchant", "about": "These values are gathered from the members' own records, and the series may have further members that aren't given here. A pair of members is compared in the methods that have both. The methods disagree on it if two put it in opposite orders, each by more than any stated margin, and it's otherwise too close to tell if one is within that margin. Signs are counted likewise. A percentage is null where the mean size is within the margin. Agreement between methods doesn't show that they're right.", "quantities": [{"quantity": "the barrier from the lowest earlier minimum on the surface to the saddle, in eV"}, {"quantity": "the largest rise on the whole way from the reactants to the products, any desorption included, in eV"}, {"quantity": "the saddle's energy from the gas, in eV", "methods_and_checks": ["Plane-wave PAW DFT on slabs in VASP 6.6.1, with no zero-point terms. A learned potential proposed the structures, r²SCAN+rVV10 converged them, and any other method is a single point on those. Where 17 saddles from the same search were set against experiments, mostly for small molecules on silicon and metals, r²SCAN+rVV10's energy from the gas was off by 0.38 eV on average (70% of their mean size), and too low in 16. Against seven measured activation energies of eliminations from silanes, halodisilanes and germanes in the gas, r²SCAN+rVV10 with zero-point terms was off by 0.18 eV on average (8%), and missed our mark on the changes between like reactions (0.28 eV off, or about 100% of their mean size). On those molecules ωB97M-V (7%) and CCSD(T) (5%) met our marks. The highest step of one atom's removal didn't predict the measured activation energies of eight whole etches of Si and SiO₂, and missed our mark. Three of those, all by halogens or their atoms, had a stage for which no path to a stable product was found, and the other five were off by 0.8 eV on average (about 80%). These checks, and any counts of repeated searches, are from calculations in our DFT code, another code. The quickest 26 of 28 steps that were searched afresh in both codes had the same sort of outcome, though in one a search found only a part of the path. Their r²SCAN+rVV10 barriers and other energies differed by a mean 0.018 eV (under 2%), and by at most 0.05 eV but for two reaction energies (0.13 and 0.28 eV), whose searches probably found different products. The other 2 weren't compared. RPBE has no dispersion term, so can put a state that dispersion binds, as it does a large adsorbed molecule, far too high. The methods' agreement is therefore also counted without it. A value “on a cluster” is a hybrid's on the slab, corrected to the named method on a cluster that is cut from it, and so isn't independent of that hybrid's."], "agreement": {"margin": 0.03, "all methods but CCSD(T) on a cluster and RPBE and ωB97M-V on a cluster": {"on_each_pair's_order": {"agree": 3, "disagree": 0}}, "all methods": {"on_each_pair's_order": {"agree": 3, "disagree": 0}}, "HSE06-D3(BJ) against r²SCAN+rVV10": {"on_each_pair's_order": {"agree": 3, "disagree": 0}, "mean_difference": 0.113, "mean_absolute_difference_as_percent_of_the_mean_size": 12.0}, "rev-vdW-DF2 against r²SCAN+rVV10": {"on_each_pair's_order": {"agree": 3, "disagree": 0}, "mean_difference": -0.0133, "mean_absolute_difference_as_percent_of_the_mean_size": 4.9}, "CCSD(T) on a cluster against r²SCAN+rVV10": {"on_each_pair's_order": {"agree": 3, "disagree": 0}, "mean_difference": 0.297, "mean_absolute_difference_as_percent_of_the_mean_size": 31.3}, "RPBE against r²SCAN+rVV10": {"on_each_pair's_order": {"agree": 3, "disagree": 0}, "mean_difference": 0.413, "mean_absolute_difference_as_percent_of_the_mean_size": 43.7}, "ωB97M-V on a cluster against r²SCAN+rVV10": {"on_each_pair's_order": {"agree": 3, "disagree": 0}, "mean_difference": 0.17, "mean_absolute_difference_as_percent_of_the_mean_size": 18.0}}}, {"quantity": "the adsorption energy, in eV"}, {"quantity": "the reaction energy, in eV", "methods_and_checks": ["Plane-wave PAW DFT on slabs in VASP 6.6.1, with no zero-point terms. A learned potential proposed the structures, r²SCAN+rVV10 converged them, and any other method is a single point on those. Where 17 saddles from the same search were set against experiments, mostly for small molecules on silicon and metals, r²SCAN+rVV10's energy from the gas was off by 0.38 eV on average (70% of their mean size), and too low in 16. Against seven measured activation energies of eliminations from silanes, halodisilanes and germanes in the gas, r²SCAN+rVV10 with zero-point terms was off by 0.18 eV on average (8%), and missed our mark on the changes between like reactions (0.28 eV off, or about 100% of their mean size). On those molecules ωB97M-V (7%) and CCSD(T) (5%) met our marks. The highest step of one atom's removal didn't predict the measured activation energies of eight whole etches of Si and SiO₂, and missed our mark. Three of those, all by halogens or their atoms, had a stage for which no path to a stable product was found, and the other five were off by 0.8 eV on average (about 80%). These checks, and any counts of repeated searches, are from calculations in our DFT code, another code. The quickest 26 of 28 steps that were searched afresh in both codes had the same sort of outcome, though in one a search found only a part of the path. Their r²SCAN+rVV10 barriers and other energies differed by a mean 0.018 eV (under 2%), and by at most 0.05 eV but for two reaction energies (0.13 and 0.28 eV), whose searches probably found different products. The other 2 weren't compared. RPBE has no dispersion term, so can put a state that dispersion binds, as it does a large adsorbed molecule, far too high. The methods' agreement is therefore also counted without it. A value “on a cluster” is a hybrid's on the slab, corrected to the named method on a cluster that is cut from it, and so isn't independent of that hybrid's."], "agreement": {"margin": 0.03, "all methods but CCSD(T) on a cluster and RPBE and ωB97M-V on a cluster": {"on_each_pair's_order": {"agree": 3, "disagree": 0}}, "all methods": {"on_each_pair's_order": {"agree": 3, "disagree": 0}}, "HSE06-D3(BJ) against r²SCAN+rVV10": {"on_each_pair's_order": {"agree": 3, "disagree": 0}, "mean_difference": 0.117, "mean_absolute_difference_as_percent_of_the_mean_size": 38.0}, "rev-vdW-DF2 against r²SCAN+rVV10": {"on_each_pair's_order": {"agree": 3, "disagree": 0}, "mean_difference": 0.0467, "mean_absolute_difference_as_percent_of_the_mean_size": 15.2}, "CCSD(T) on a cluster against r²SCAN+rVV10": {"on_each_pair's_order": {"agree": 3, "disagree": 0}, "mean_difference": 0.0333, "mean_absolute_difference_as_percent_of_the_mean_size": 10.9}, "RPBE against r²SCAN+rVV10": {"on_each_pair's_order": {"agree": 3, "disagree": 0}, "mean_difference": -0.01, "mean_absolute_difference_as_percent_of_the_mean_size": 14.1}, "ωB97M-V on a cluster against r²SCAN+rVV10": {"on_each_pair's_order": {"agree": 3, "disagree": 0}, "mean_difference": 0.0567, "mean_absolute_difference_as_percent_of_the_mean_size": 18.5}}}]}